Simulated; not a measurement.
{"formula": "Zn4P6N12Se", "space_group": "I-43m", "property": "Seebeck coefficient against doping and temperature", "of": {"carriers": "electrons"}, "method": {"name": "Boltzmann equation at a constant relaxation time, on r²SCAN's bands with spin–orbit coupling", "program": "The DFT code and BoltzTraP2 26.3.1"}, "notes": ["BoltzTraP2 interpolated the bands from 53 k-points that symmetry leaves distinct, and misses further points near the edges by about 2 meV.", "Each mass is that of one parabolic band with as many electrons and the same conductivity or Seebeck coefficient.", "While one sign of carrier conducts, the coefficient depends on how the relaxation time changes with energy, and not on its length. The second set of values has scattering in proportion to the density of states, which in doped crystals missed measurements by more, nearly always falling short, and sometimes had the wrong sign.", "Doping only moves the Fermi level in the static crystal's bands, which is crude at 10²¹ per cm³. Phonon drag and polarons are left out, and whether the crystal can be so doped or so heated isn't calculated.", "The remaining notes are on the crystal's structure and ground state.", "The gap in r²SCAN is typically 20 to 30% too narrow, by our tests."], "caution": "Some of these results are doubtful; see the notes after them.", "structure": {"cell": {"a": 8.226}, "sites": [["Zn", "8c", 0.1716, 0.1716, 0.1716], ["P", "12d", 0.25, 0.5, 0], ["N", "24g", 0.141, 0.141, 0.4128], ["Se", "2a", 0, 0, 0]], "relaxed_in": "r²SCAN", "starting_structure": "a calculated one from the Open Quantum Materials Database"}, "values": {"net_doping_per_cm3": [1e+18, 1e+19, 1e+20, 1e+21], "seebeck_coefficient_microvolt_per_K": {"300 K": [-462, -268, -102, -49], "600 K": [-559, -362, -180, -90], "900 K": [-632, -435, -249, -124]}, "seebeck_coefficient_with_scattering_by_density_of_states_microvolt_per_K": {"300 K": [-409, -218, -65, 16], "600 K": [-497, -301, -118, 10], "900 K": [-550, -353, -163, -13]}, "conductivity_over_relaxation_time_1e18_per_ohm_m_s": {"300 K": [0.034, 0.34, 3.2, 22], "600 K": [0.031, 0.31, 2.9, 21], "900 K": [0.027, 0.27, 2.6, 19]}, "fermi_level_above_the_conduction_band_bottom_eV": {"300 K": [-0.07, -0.01, 0.09, 0.34], "600 K": [-0.21, -0.08, 0.06, 0.31], "900 K": [-0.37, -0.19, 0.01, 0.27]}, "conductivity_mass_in_electron_masses": {"300 K": [0.83, 0.83, 0.88, 1.3], "600 K": [0.91, 0.91, 0.96, 1.3], "900 K": [1.0, 1.0, 1.1, 1.5]}, "seebeck_mass_in_electron_masses": {"300 K": [0.79, 0.79, 0.8, 1.6], "600 K": [0.83, 0.83, 0.87, 1.6], "900 K": [0.98, 0.98, 1.0, 1.6]}, "highest_power_factor_over_relaxation_time_1e10_W_per_m_K2_s": {"300 K": 5.4, "600 K": 17, "900 K": 30}, "doping_at_that_power_factor_per_cm3": {"300 K": 1e+21, "600 K": 1e+21, "900 K": 1e+21}, "seebeck_coefficient_at_that_power_factor_microvolt_per_K": {"300 K": -49, "600 K": -90, "900 K": -124}, "with_a_coefficient_of_at_least_100_microvolt_per_K": {"highest_power_factor_over_relaxation_time_1e10_W_per_m_K2_s": {"300 K": 3.5, "600 K": 13}, "doping_at_that_power_factor_per_cm3": {"300 K": 6e+19, "600 K": 5e+20}, "seebeck_coefficient_at_that_power_factor_microvolt_per_K": {"300 K": -138, "600 K": -100}}, "gap_of_these_bands_eV": 4.83}, "ground_state": {"method": "r²SCAN", "program": "dft", "energy_above_hull_meV_per_atom": 0, "magnetic_order": "none"}, "notes_on_the_results": {"notes": ["The bands have a gap of 4.83 eV, against a gap of 4.83 eV without spin–orbit coupling.", "Within 0.3 eV of their bottom, the conduction bands have minima at Γ (one valley) and at Γ (one valley, 0.29 eV higher).", "The highest power factor is sought among the dopings of 10¹⁷ to 10²¹ per cm³ that give the coefficient the carriers' own sign, and leave the Fermi level within 0.5 eV of the gap. At 300, 600 and 900 K it is still rising at one of those limits. At 300 and 600 K its coefficient is under 100 μV/K in size, so the carriers' own conduction of heat would leave a poor thermoelectric."], "on_the_method": {"known_error": "In our only tests with gaps over 1 eV in r²SCAN, on three oxides and TiCoSb, whose gaps reach 2.2 eV, it fell short of all 14 measured coefficients, typically by a third."}}, "run_times": {"this_property": ["r²SCAN+SOC single point with band energies, 2 runs (23 atoms, 32 k-points): 24 s (bands at 16 k-points) and 65 s (bands at 73 k-points) on 16 vCPUs (AMD EPYC).", "BoltzTraP2, band interpolation and Boltzmann transport (23 atoms, 30 bands, 53 irreducible k-points): 14 s on 4 vCPUs (AMD EPYC).", "BoltzTraP2, band interpolation and search for valleys (23 atoms, 30 bands, 53 irreducible k-points): 4 s on 4 vCPUs (AMD EPYC).", "Together these used 25 vCPU-minutes."]}}